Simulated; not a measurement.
{"formula": "Sr3Au2In", "space_group": "P4/mmm", "property": "plasma frequency and Fermi velocity", "method": {"name": "r²SCAN", "program": "The DFT code and BoltzTraP2 26.3.1", "known_error": "In our tests on 28 metals, its plasma frequencies missed the measured ones by 13% in the median and were mostly too high, most of all in the magnets Fe and FeSn, at 1.7 and 2.6 times the measured."}, "notes": ["BoltzTraP2 interpolated the bands from 300 irreducible k-points. The sums over the Fermi surface are at 300 K, without spin–orbit coupling. The plasma frequency is Drude's, unscreened. All electrons are taken to have one mean free path λ, which isn't calculated. Correlations that make electrons heavier are left out."], "structure": {"cell": {"a": 3.815, "c": 12.142}, "sites": [["Sr", "1a", 0, 0, 0], ["Sr", "2g", 0, 0, 0.3152], ["Au", "2h", 0.5, 0.5, 0.1588], ["In", "1d", 0.5, 0.5, 0.5]], "relaxed_in": "r²SCAN", "starting_structure": "a calculated one from the Alexandria database"}, "values": {"plasma_frequency_eV": 4.75, "rms_fermi_velocity_1e5_m_per_s": 6.66, "resistivity_times_mean_free_path_1e-16_ohm_m2": 16.6, "lowest_plasma_frequency_eV": 3.79, "highest_plasma_frequency_eV": 5.17, "resistivity_times_mean_free_path_along_best_axis_1e-16_ohm_m2": 13.5, "resistivity_times_mean_free_path_along_worst_axis_1e-16_ohm_m2": 30.5}, "ground_state": {"method": "r²SCAN", "program": "dft", "energy_above_hull_meV_per_atom": 54, "magnetic_order": "none"}, "notes_on_the_results": {"notes": ["The plasma frequency is 5.17 eV in the ab plane and 3.79 along c, with a root mean square of 4.75. On their own k-mesh, these sums have 0.57 states per eV and atom at the Fermi level.", "The resistivity times λ is 13.5 × 10⁻¹⁶ Ω m² in the ab plane and 30.5 along c, with a harmonic mean of 16.6."]}, "run_times": {"this_property": ["r²SCAN single point with band energies, 2 runs (6 atoms, 256 k-points): 16 s (bands at 126 k-points) and 17 s (bands at 56 k-points) on 4 vCPUs.", "r²SCAN single point with band energies, 3 runs (6 atoms, 256 k-points): from 8 s (bands at 300 k-points) to 11 s (bands at 320 k-points) on 16 vCPUs (AMD EPYC), summing to 30 s.", "BoltzTraP2, band interpolation and Boltzmann transport, 3 runs (6 atoms, 7 bands): from 13 s (56 irreducible k-points) to 23 s (300 irreducible k-points) on 4 vCPUs (AMD EPYC), summing to 56 s.", "Together these used 14 vCPU-minutes."]}}